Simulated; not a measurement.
{"formula": "CdZn3O4", "space_group": "P3m1", "property": "second-order optical susceptibility", "method": {"name": "r²SCAN perturbation theory to third order, for the electrons at low frequency with the ions held", "program": "The DFT code, with our own scripts for the figures over directions", "known_error": "The error of these figures isn't known, since our tests against measurement counted no such run."}, "notes": ["The response has local fields but no excitons, and keeps r²SCAN's own gap, which is about 0.6 eV on its k-mesh, though a mesh can miss the band edges.", "r²SCAN can make the gap of an oxide of Zn far too narrow and the electrons' response too large, as in our tests it made ZnO's d₃₃ three times what Zu et al. (arXiv:2304.14532) measured.", "The remaining notes are on the crystal's structure and ground state.", "The gap of an oxide of Zn, Cd, In or tetravalent Sn in r²SCAN is often half the real one."], "caution": "Some of these results are doubtful; see the notes after them.", "structure": {"cell": {"a": 3.299, "c": 10.877}, "sites": [["Cd", "1a", 0, 0, 0], ["Zn", "1a", 0, 0, 0.4951], ["Zn", "1b", "1/3", "2/3", 0.2587], ["Zn", "1b", "1/3", "2/3", 0.7311], ["O", "1a", 0, 0, 0.2029], ["O", "1a", 0, 0, 0.6755], ["O", "1b", "1/3", "2/3", 0.4393], ["O", "1b", "1/3", "2/3", 0.9098]], "relaxed_in": "r²SCAN", "starting_structure": "a calculated one from the Materials Project"}, "values": {"powder_d_pm_per_V": null, "largest_d_with_pump_and_harmonic_polarised_alike_pm_per_V": null}, "ground_state": {"method": "r²SCAN", "program": "dft", "energy_above_hull_meV_per_atom": 56, "magnetic_order": "none"}, "notes_on_the_results": {"notes": ["This run failed a check, so its figures are only in these notes, as calculated, and aren't given as values. In r²SCAN the least direct gap is only 0.59 eV, under our limit of 0.7 eV, below which a response of third order depends strongly on the gap, and may not be converged.", "d = χ⁽²⁾/2 in pm/V, with x along a and z along c: d₃₁ = +43.3, d₃₃ = −28.8, d₂₂ = −18.3, and symmetry gives the rest.", "Kurtz and Perry's root mean square over orientations, as for a powder, is 42.5 pm/V. With the pump and its harmonic polarised alike, d reaches 57.2 pm/V, at θ = 62° from z and φ = 30° from x.", "The electrons' refractive index at low frequency is 2.276 for light polarised across c and 2.334 along it. Miller's ratio, the powder's d over the cube of the mean susceptibility of 4.27, is 0.545 pm/V.", "The remaining notes are on the crystal's structure and ground state.", "Another structure of this formula, one from Alexandria in space group Pmn2_1, lies 31 meV per atom below the crystal."]}, "run_times": {"this_property": ["r²SCAN DFPT Raman tensors and χ⁽²⁾ with their ground state (8 atoms, 147 k-points, 3,703-point k-mesh for the density and further k-points of its own for the field's response): 17 min on 16 vCPUs (AMD EPYC)."]}}